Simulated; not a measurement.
{"formula": "MgIr4Ge6", "space_group": "I-42m", "property": "Mössbauer parameters", "of": {"nucleus": "193Ir"}, "method": {"name": "r²SCAN", "program": "dft", "known_error": "These runs use's own PAW data, which differ from the ground state's."}, "notes": ["Spin–orbit coupling is left out, which can move the gradients at and beside Ir. In our tests it moved some heavy elements' by next to nothing, and Bi's in Bi₂Se₃ by over half."], "structure": {"cell": {"a": 6.486, "c": 9.065}, "sites": [["Mg", "2a", 0, 0, 0], ["Ir", "8i", 0.191, 0.191, 0.4184], ["Ge", "4c", 0, 0.5, 0], ["Ge", "8i", 0.1579, 0.1579, 0.7027]], "relaxed_in": "r²SCAN", "starting_structure": "a guess, made by putting other elements into another crystal's structure, and relaxing or resizing it with learned potentials"}, "values": {"sites": {"Ir": {"isomer_shift_mm_per_s": -0.2, "quadrupole_splitting_mm_per_s": 0.9, "Vzz_1e21_V_per_m2": 5.77, "asymmetry": 0.27, "Vzz_axis": "at right angles to c"}}}, "ground_state": {"method": "r²SCAN", "program": "dft", "energy_above_hull_meV_per_atom": 0, "magnetic_order": "none"}, "notes_on_the_results": {"notes": ["The parameters are for atoms at rest. Velocities are for the γ ray of 73 keV. The splitting has the sign of eQVzz, for the ground level's tabulated quadrupole moment Q of +751 mb (Stone, IAEA, INDC(NDS)-0833, 2021).", "By Löwdin's projections in the DFT code, Ir's d orbitals hold 8.13 electrons, and dxy + dx²−y² − (dxz + dyz)/2 − dz² is +0.13, with z along the axis of Vzz. These counts move charge from anions to cations, so they compare only between sites with like neighbours, and to about 0.03 electron. A positive imbalance makes Vzz more positive, but uneven p orbitals, which aren't counted, often outweigh it.", "The isomer shift is against Ir metal, from the density at the nucleus by a straight line that is fitted to the measured shifts of 7 sites. So few sites make the known error itself unsure, and five of them are complex ions, which we calculated in salts of our own choice."]}, "run_times": {"this_property": ["r²SCAN single point with electric field gradients (11 atoms, 10×10×10 k-mesh): 91 s on 4 vCPUs (Intel Xeon).", "r²SCAN single point with electric field gradients on a coarser k-mesh as a check (11 atoms, 8×8×8 k-mesh): 25 s on 4 vCPUs (Intel Xeon).", "r²SCAN single point (11 atoms, 8×8×8 k-mesh): 43 s on 4 vCPUs (AMD EPYC).", "Together these used 11 vCPU-minutes."]}}